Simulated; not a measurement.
{"formula": "TiV(PO4)3", "space_group": "R3c", "property": "Bader charges", "method": {"name": "r²SCAN, with Bader's analysis of the density", "program": "our DFT code", "known_error": "In our tests on over 100 crystals, our DFT code's and VASP's mean charges of an element differed by 0.01 e in the median, and by about 0.3 e at most, in perchlorates, where our DFT code's match a calculation with all the electrons."}, "notes": ["Sites are numbered by element in the order of the structure's list, and are given only where an element's atoms differ by 0.05 e or more.", "A Bader charge is not an oxidation state: in a salt it's usually smaller, and in an alloy it also counts how the atoms share the space.", "Our own script averages the atoms' charges, and gives any maximum of the density on a bond between two like atoms of a non-metal or metalloid to those atoms.", "The remaining notes are on the crystal's structure and ground state.", "The gap in r²SCAN is typically 20 to 30% too narrow, by our tests."], "structure": {"cell": {"a": 8.473, "c": 21.513}, "sites": [["Ti", "6a", 0, 0, 0.0005], ["V", "6a", 0, 0, 0.2225], ["P", "18b", 0.0567, 0.3834, 0.2784], ["O", "18b", 0.0215, 0.1936, 0.5539], ["O", "18b", 0.0417, 0.1936, 0.2698], ["O", "18b", 0.1538, 0.4681, 0.6194], ["O", "18b", 0.1751, 0.4681, 0.3362]], "relaxed_in": "r²SCAN", "starting_structure": "a calculated one from the Materials Project"}, "values": {"mean_charges_e": {"Ti": 2.5, "V": 2.49, "P": 3.92, "O": -1.39}, "charges_of_unlike_sites_e": {"O1": -1.46, "O2": -1.29, "O3": -1.43, "O4": -1.4}, "mean_basin_volumes_Å3": {"Ti": 6.6, "V": 6.2, "P": 2.8, "O": 15.8}}, "ground_state": {"method": "r²SCAN", "program": "our DFT code", "energy_above_hull_meV_per_atom": 34, "magnetic_order": "none"}, "notes_on_the_results": {"notes": ["The basins leave out 6% of the cell, where the density is under 0.001 electrons per bohr³."]}, "run_times": {"this_property": ["Our DFT code, r²SCAN single point with Bader charges (34 atoms, 108 k-points): 27 s on 16 vCPUs (AMD EPYC)."]}}